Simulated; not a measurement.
{"step": "cyclo[CH2CH2CH2CHCH]* → cyclo[CH2CH2CHCHCH]* + H*", "face": "Ru(10-15)", "about": "Part of a network of reactions for the thermal atomic layer deposition of Ru on itself. The slab was cut from the crystal at rev-vdW-DF2's lattice (a = 2.711, c = 4.276 Å), and is 7.2 Å thick, with its lowest 50% of atoms held. It has narrow (0001) terraces, between steps of both close-packed sorts. In rev-vdW-DF2's tests of this slab with Cl, CO and an adatom, a finer k-mesh than the energies' moved an energy of adsorption by up to 0.01 eV (0.6%), a wider cell (where the site was the same) by 0.01 eV (0.6%), and more held layers by 0.13 eV (7.0%), where the percentages are of those energies' mean size.", "method": "Plane-wave PAW DFT in our DFT code. rev-vdW-DF2 made the structures and vibrations, from starts that learned potentials proposed, and r²SCAN+rVV10, optB88-vdW and RPBE are single points on those structures. optB88-vdW is close kin to rev-vdW-DF2, so their agreement shows little, and RPBE has no dispersion, so it binds large fragments too weakly. A star marks what is adsorbed. Each fragment is alone in its cell on a clean face, where a film that grows is crowded and rough. Energies are electronic, with no zero-point energy unless they say so. The slab is Ru80, with its lowest 40 atoms held, in a cell of 1.35 nm² by 25 Å, with a dipole correction. Its k-mesh is 2×2 shifted for structures and 3×3 for energies, which are extrapolated from a Gaussian smearing of 0.2 eV. Each energy had a search for lower electronic states. rev-vdW-DF2's also tested for a magnet, and the other methods have spin only where it found one. Wavenumbers are with the slab held still, so by the reduced mass the stretch of a bond to one of its atoms is too low, by up to about half where that atom is much the lighter. Reactants and products are each at their lowest found, and apart, from runs that aren't among those timed here. Free molecules and solids were relaxed in rev-vdW-DF2 too, in cells and meshes of their own, and each method has one cutoff for them and the slab. Atoms count as bonded within 1.22 times the sum of their covalent radii plus 0.1 Å, and hollows of different stacking aren't told apart.", "search": "The learned potential PET-MAD began 18 scans and 40 guesses with the bonds half made, and refined the lowest, which it also tried at 24 other places. Another learned potential climbed from 32 copies of the lowest tops. DFT tried 4 of the lowest paths, and a lower one may exist. Moves between sites and conformers are taken to be faster than the step. One calculator jumped between all these structures, which is the likely cause of any warning on its trajectory's energy.", "known_errors": ["Against 15 barriers of small molecules on Ru, Rh, Ir and NiAl, derived from measurements (three are those of functionals that match molecular beams, one of them RPBE), the mean absolute error was 0.41 eV (46% of the mean size) in rev-vdW-DF2, 0.50 (55%) in r²SCAN+rVV10, 0.35 (39%) in optB88-vdW and 0.16 (18%) in RPBE. On average rev-vdW-DF2 put the 7 from the gas 0.56 eV (77%) too low, the 5 splittings on the surface 0.29 eV (31%) too low and the 3 recombinations 0.28 eV (22%) too high. In rev-vdW-DF2, 29 differences between them of over 0.2 eV (0.87 on average) were 58% off, and 86% had the right sign. So rev-vdW-DF2 missed our pass mark (0.2 eV and 25%, with differences under 50% off and 85% right in sign). RPBE met it. Trends between faces are barely tested. No measured case had a halogen, a precursor or a large ligand, or was on Mo or a silicide.", "A random 162 steps were searched again on PET-MAD alone, about three times as hard and from another seed. In rev-vdW-DF2 its top was over 0.1 eV lower (about 14% of a typical barrier) in 24, and that much higher in 11. Only 10 of the lower ones were converged saddles that lead to the products, and those were at most 0.5 eV lower.", "As a test of the program alone, VASP made r²SCAN+rVV10 single points on the same structures for 1099 steps of smaller fragments without spin. Its barriers differed from our DFT code's by a mean 0.004 eV (0.6% of their mean size), and by at most 0.03."], "outcome": "The top is a saddle that was converged on DFT's forces, with a negative curvature along its mode. DFT relaxations from its two sides gave the structures before and after it. Those could stop at 0.05 eV/Å, so either may be a shelf and no true minimum.", "top_above_the_reactants_eV": {"rev-vdW-DF2": 0.18, "r²SCAN+rVV10": 0.19, "optB88-vdW": 0.21, "RPBE": 0.28, "range": "0.10 eV, 47% of their mean size (0.03 eV without RPBE)"}, "top_above_the_free_molecule_eV": {"rev-vdW-DF2": -1.8, "r²SCAN+rVV10": -2.1, "optB88-vdW": -1.7, "RPBE": -0.55, "range": "1.55 eV, 101% of their mean size (0.40 eV without RPBE)", "signs": "agree"}, "reaction_energy_eV": {"rev-vdW-DF2": -0.46, "r²SCAN+rVV10": -0.5, "optB88-vdW": -0.47, "RPBE": -0.35, "range": "0.15 eV, 34% of their mean size (0.04 eV without RPBE)", "signs": "agree"}, "rates": {"about": "By transition-state theory, at kT/h over the highest in free energy of the top and the two sides, with no tunnelling, diffusion or count of equivalent paths. Where two fragments meet, a constant is per site, and is to be multiplied by both coverages. The adsorbate's atoms vibrate harmonically on a rigid slab, with imaginary modes and those under 50 cm⁻¹ raised to that, which understates the entropy of what is loosely bound.", "°C": [200, 300, 400], "forward": {"rev-vdW-DF2_zero_point_change_to_the_top_eV": -0.12, "rev-vdW-DF2_prefactor_over_the_top_at_300_°C_per_s": "1.2e+13", "log10_rate_constant_per_s": {"rev-vdW-DF2": [12.4, 12.6, 12.7], "r²SCAN+rVV10": [12.3, 12.5, 12.6], "optB88-vdW": [12.1, 12.4, 12.5], "RPBE": [11.4, 11.7, 12.0], "range": [1.0, 0.9, 0.7], "range_without_RPBE": [0.3, 0.2, 0.2]}}, "backward": {"rev-vdW-DF2_zero_point_change_to_the_top_eV": 0.01, "rev-vdW-DF2_prefactor_over_the_top_at_300_°C_per_s": "7.0e+12", "log10_rate_constant_per_s": {"rev-vdW-DF2": [6.0, 7.2, 8.1], "r²SCAN+rVV10": [5.4, 6.8, 7.7], "optB88-vdW": [5.6, 6.9, 7.8], "RPBE": [6.0, 7.2, 8.1], "range": [0.6, 0.4, 0.4], "range_without_RPBE": [0.6, 0.4, 0.4]}}, "from_the_gas": {"about": "Of an ideal gas that is trapped at every collision, and then either leaves or takes this step, on 15 sites a nm².", "collisions_per_site_and_s_at_10_Pa": [9800.0, 8900.0, 8200.0], "log10_chance_per_collision": {"rev-vdW-DF2": [0.0, 0.0, 0.0], "r²SCAN+rVV10": [0.0, 0.0, 0.0], "optB88-vdW": [0.0, 0.0, 0.0], "RPBE": [0.0, 0.0, -0.1], "range": [0.0, 0.0, 0.1], "range_without_RPBE": [0.0, 0.0, 0.0]}}}, "in_rev-vdW-DF2": {"apart": {"cyclo[CH2CH2CH2CHCH]*": "C to 1 Ru (×2); C to 2 Ru; H to 1 Ru", "cyclo[CH2CH2CHCHCH]*": "C to 2 Ru; C to 1 Ru (×2)", "H*": "H to 2 Ru"}, "along_the_path": {"before": {"eV_against_the_top_on_the_structures_mesh": -0.12, "parting_C5–H7_Å": 1.17, "bonded": "C to 1 Ru (×2); C to 2 Ru; H to 1 Ru"}, "top": {"eV_against_the_top_on_the_structures_mesh": 0.0, "parting_C5–H7_Å": 1.44, "bonded": "C to 1 Ru (×2); C to 2 Ru; H to 1 Ru"}, "after": {"eV_against_the_top_on_the_structures_mesh": -0.42, "parting_C5–H7_Å": 2.36, "bonded": "C to 1 Ru (×2); C to 2 Ru; H to 2 Ru"}}, "at_the_top": {"bonds_to_the_slab_Å": {"C1–Ru(s)": [2.12], "C3–Ru(s)": [2.32, 2.47], "C5–Ru(s)": [2.26], "H7–Ru(s)": [1.74]}, "own_bonds_Å": {"C1–C3": 1.46, "C3–C5": 1.48, "C5–C8": 1.54, "C1–C11": 1.53, "C8–C11": 1.55}, "bader_charge_e": -0.24, "bader_charges_e": {"C1": -0.15, "C3": -0.16, "C5": -0.1, "C8": 0.04, "C11": 0.03}, "work_function_eV": {"clean": 4.87, "with_it": 4.31}, "d_band_centre_of_the_bonded_atoms_when_clean_eV": -1.32, "largest_move_of_a_slab_atom_Å": 0.09, "wavenumbers_cm-1": "785i 60 69 107 145 190 302 389 514 626 693 704 749 804 878 884 909 923 980 1038 1057 1115 1147 1199 1208 1227 1254 1295 1313 1414 1427 1662 2888 2928 2948 2973 2983 3007 3080", "structure_Å": "C1 0.00 0.00 1.89; H2 0.48 -0.85 2.41; C3 0.72 1.27 1.88; H4 1.76 1.34 2.20; C5 -0.20 2.39 2.12; H6 0.16 3.13 2.84; H7 -0.36 3.46 1.16; C8 -1.60 1.81 2.39; H9 -2.36 2.23 1.71; H10 -1.90 2.07 3.41; C11 -1.47 0.27 2.22; H12 -2.15 -0.11 1.43; H13 -1.75 -0.25 3.15; Ru(s) 0.70 -0.21 -0.10; Ru(s) 0.39 2.48 -0.06"}}, "notes": ["No barrier was sought between the gas and its adsorbed state."], "run_times": ["a search for a fragment's poses with the learned potential PET-MAD (93 atoms): 520 s on 16 vCPUs (AMD EPYC).", "a search for a step's saddles with the learned potential PET-MAD (93 atoms): 1,151 s on 16 vCPUs (AMD EPYC).", "rev-vdW-DF2 search for a saddle and its ends in our DFT code, with the learned potential PET-MAD choosing the steps, 2 runs (93 atoms): 1,263 to 1,897 s each on 16 vCPUs (Intel Xeon).", "rev-vdW-DF2 relaxation of a slab in our DFT code (80 atoms): 45 s on 16 vCPUs (AMD EPYC).", "rev-vdW-DF2 single point on a slab in our DFT code, with a search for lower electronic states, 3 runs (80 to 93 atoms): 31 to 407 s each on 16 vCPUs (AMD EPYC).", "r²SCAN+rVV10 single point on a slab in our DFT code, with a search for lower electronic states, 2 runs (80 to 93 atoms): 170 to 386 s each on 16 vCPUs (AMD EPYC, Intel Xeon).", "optB88-vdW single point on a slab in our DFT code, with a search for lower electronic states, 2 runs (80 to 93 atoms): 45 to 96 s each on 16 vCPUs (AMD EPYC).", "RPBE single point on a slab in our DFT code, with a search for lower electronic states, 2 runs (80 to 93 atoms): 39 to 111 s each on 16 vCPUs (AMD EPYC, Intel Xeon).", "searches for saddles and their ends with a learned potential, and not DFT (93 atoms): 22 s on one shared H100.", "rev-vdW-DF2 force constants of an adsorbate by finite differences in our DFT code, 3 runs (93 atoms): 968 to 1,403 s each on 16 vCPUs (Intel Xeon)."]}